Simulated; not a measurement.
{"series": "Reduction of M(V) with 4 × fluoride, at a net charge of 0, to M(IV), with no proton", "what_changes": "the element M", "about": "These values are gathered from the members' own records, and the series may have further members that aren't given here. A pair of members is compared in the methods that have both. The methods disagree on it if two put it in opposite orders, each by more than any stated margin, and it's otherwise too close to tell if one is within that margin. Signs are counted likewise. A percentage is null where the mean size is within the margin. Agreement between methods doesn't show that they're right.", "quantities": [{"quantity": "standard potential against the hydrogen electrode, in V, with no outer waters", "methods_and_checks": ["Single points in def2-TZVPD and SMD water, with any CCSD(T) in a local approximation (DLPNO) and near its basis limit, on B3LYP-D4's structures and vibrations of the lowest forms that a learned potential proposed, at 25 °C. Each species' form was chosen by ωB97M-V, allowing for outer waters, and so needn't be its lowest without them, or in another method. Against 76 potentials that were measured, or follow from measured constants, ωB97M-V's values with no outer waters were 0.47 V off on average (83% of their mean size), with a mean error of +0.43. The other methods' average misses were: PBE0-D3(BJ) 0.36, r²SCAN-D4 0.27, LC-ωPBE-D3(BJ) 0.44, CCSD(T) 0.29 (on 12). Between like-charged cases that differ only in the ion or the ligand, the 104 changes were off by 29% of their measured mean size, and 99% of the 83 of 0.2 V or more had the right sign. Within one oxidation state, the 46 changes were off by 18% of their measured mean size, and 100% of the 35 of 0.2 V or more had the right sign. The check of ωB97M-V, whose marks were 0.3 V, 50% and 85%, was missed."], "members": [{"member": "V", "note": "[VOF₃(HF)(H₂O)] + e⁻ ⇌ [VF₄(OH)(H₂O)]⁻.", "ωB97M-V": 1.42, "PBE0-D3(BJ)": 1.15, "r²SCAN-D4": 0.7, "LC-ωPBE-D3(BJ)": 1.21}, {"member": "Mo", "note": "[MoOF₃(HF)(H₂O)] + e⁻ ⇌ [MoF₄(OH)(H₂O)]⁻.", "ωB97M-V": 0.43, "PBE0-D3(BJ)": 0.17, "r²SCAN-D4": -0.01, "LC-ωPBE-D3(BJ)": 0.37}, {"member": "W", "note": "[WF₄(OH)(H₂O)] + e⁻ ⇌ [WF₄(OH)(H₂O)]⁻.", "ωB97M-V": -0.23, "PBE0-D3(BJ)": -0.47, "r²SCAN-D4": -0.67, "LC-ωPBE-D3(BJ)": -0.35}], "agreement": {"margin": 0.05, "all methods": {"on_each_member's_sign": {"agree": 2, "disagree": 0, "too_close_to_tell": 1}, "on_each_pair's_order": {"agree": 3, "disagree": 0}}, "PBE0-D3(BJ) against ωB97M-V": {"on_each_member's_sign": {"agree": 3, "disagree": 0}, "on_each_pair's_order": {"agree": 3, "disagree": 0}, "mean_difference": -0.257, "mean_absolute_difference_as_percent_of_the_mean_size": 37.0, "mean_absolute_difference_in_changes_between_members_as_percent_of_their_mean_size": 1.8}, "r²SCAN-D4 against ωB97M-V": {"on_each_member's_sign": {"agree": 2, "disagree": 0, "too_close_to_tell": 1}, "on_each_pair's_order": {"agree": 3, "disagree": 0}, "mean_difference": -0.533, "mean_absolute_difference_as_percent_of_the_mean_size": 76.9, "mean_absolute_difference_in_changes_between_members_as_percent_of_their_mean_size": 17.0}, "LC-ωPBE-D3(BJ) against ωB97M-V": {"on_each_member's_sign": {"agree": 3, "disagree": 0}, "on_each_pair's_order": {"agree": 3, "disagree": 0}, "mean_difference": -0.13, "mean_absolute_difference_as_percent_of_the_mean_size": 18.7, "mean_absolute_difference_in_changes_between_members_as_percent_of_their_mean_size": 9.1}}}]}